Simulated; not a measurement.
{"formula": "Ba4IrAg3", "space_group": "Pm", "property": "Bader charges", "method": {"name": "r²SCAN, with Bader's analysis of the density", "program": "our DFT code", "known_error": "In our tests on over 100 crystals, our DFT code's and VASP's mean charges of an element differed by 0.01 e in the median, and by about 0.3 e at most, in perchlorates, where our DFT code's match a calculation with all the electrons."}, "notes": ["Sites are numbered by element in the order of the structure's list, and are given only where an element's atoms differ by 0.05 e or more.", "A Bader charge is not an oxidation state: in a salt it's usually smaller, and in an alloy it also counts how the atoms share the space.", "Our own script averages the atoms' charges, and gives any maximum of the density on a bond between two like atoms of a non-metal or metalloid to those atoms.", "Electrons between the atoms, as in an electride, count as an atom's unless the density has a maximum there.", "The values leave out spin–orbit coupling."], "structure": {"cell": {"a": 6.518, "b": 4.755, "c": 8.653, "beta": 90.34}, "sites": [["Ba", "1a", 0, 0, 0], ["Ba", "1a", 0.2602, 0, 0.4764], ["Ba", "1b", 0.5059, 0.5, 0.8799], ["Ba", "1b", 0.7276, 0.5, 0.3285], ["Ir", "1a", 0.4994, 0, 0.137], ["Ag", "1a", 0.7675, 0, 0.6339], ["Ag", "1b", 0.2485, 0.5, 0.2036], ["Ag", "1b", 0.9907, 0.5, 0.6992]], "relaxed_in": "r²SCAN", "starting_structure": "a calculated one from the Open Quantum Materials Database"}, "values": {"mean_charges_e": {"Ba": 1.11, "Ir": -1.7, "Ag": -0.92}, "charges_of_unlike_sites_e": {"Ag1": -0.9, "Ag2": -0.9, "Ag3": -0.96}, "mean_basin_volumes_Å3": {"Ba": 31.5, "Ir": 37.4, "Ag": 34.9}}, "ground_state": {"method": "r²SCAN", "program": "our DFT code", "energy_above_hull_meV_per_atom": 58, "magnetic_order": "none"}, "run_times": {"this_property": ["Our DFT code, r²SCAN single point with Bader charges (8 atoms, 336 k-points): 22 s on 16 vCPUs (AMD EPYC)."]}}